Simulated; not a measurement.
{"material": "amorphous Sn₆₇Al₃₃ oxide", "nominal_atomic_percent": {"Al": 11.64, "O": 64.73, "Sn": 23.63}, "how_its_cells_were_made": "The learned potential PET-MAD-S 1.6 cooled 6 melts of about 102 atoms (starting temperature 3400 to 4000 K) at 75 to 88 K/ps, with its pressure corrected to DFT's, to 45% of their starting temperature, and then to 300 K in a few ps. VASP, in r²SCAN+rVV10 without spin, then relaxed each glass's atoms and volume at 0 K. Springs kept the hot anions from pairing. So fast a quench leaves more disorder than a real glass has, and the composition may really crystallise or unmix.", "cell": "Number 4 of 6. One cell's values scatter about the glass's.", "atoms_in_the_cell": {"Al": 12, "O": 66, "Sn": 24}, "structure": {"method": "A learned potential's quench, last relaxed in r²SCAN+rVV10 by our DFT code.", "cubic_cell_side_angstrom": 10.678, "positions_angstrom": {"Al": [[8.73, 3.18, 0.5], [7.11, 9.1, 7.36], [2.47, 8.74, 4.03], [5.9, 6.16, 0.7], [6.66, 4.5, 9.29], [4.7, 10.11, 4.98], [3.44, 0.87, 0.83], [1.65, 1.06, 3.77], [4.31, 1.96, 3.22], [8.34, 9.82, 3.51], [3.89, 3.12, 5.56], [10.66, 9.6, 5.57]], "O": [[7.66, 0.09, 7.43], [0.49, 9.34, 7.25], [1.94, 10.13, 3.01], [3.03, 1.82, 4.62], [8.27, 0.8, 4.36], [0.3, 1.86, 2.92], [6.11, 8.69, 8.81], [9.28, 4.8, 10.47], [10.05, 2.98, 5.32], [4.81, 3.53, 3.86], [9.74, 10.01, 2.51], [2.37, 3.45, 6.58], [1.75, 0.42, 0.48], [5.16, 6.33, 2.45], [7.6, 8.1, 3.44], [6.26, 7.97, 0.77], [9.71, 3.83, 2.03], [7.88, 10.25, 10.47], [0.76, 5.57, 0.98], [4.35, 6.78, 7.78], [9.82, 6.61, 3.35], [9.51, 1.7, 10.53], [1.88, 6.49, 6.09], [7.46, 5.5, 1.82], [1.57, 8.15, 0.72], [1.05, 3.1, 10.57], [6.81, 10.11, 2.51], [9.02, 9.13, 5.18], [2.39, 7.09, 3.27], [7.2, 7.55, 6.55], [6.85, 6.21, 9.83], [3.53, 2.04, 10.11], [4.35, 10.0, 0.43], [7.76, 2.21, 1.74], [7.26, 4.94, 7.57], [9.37, 7.63, 0.37], [3.1, 9.65, 5.59], [5.37, 0.9, 4.26], [2.72, 1.98, 2.23], [10.45, 3.86, 7.81], [0.74, 0.57, 5.35], [2.43, 4.87, 9.15], [5.61, 4.42, 0.39], [7.77, 2.46, 6.97], [10.59, 9.92, 10.09], [4.08, 6.84, 0.04], [3.01, 4.56, 1.41], [0.4, 6.49, 8.59], [5.0, 3.79, 8.68], [4.19, 10.42, 8.19], [1.93, 1.19, 8.05], [10.1, 1.25, 8.05], [6.21, 1.17, 9.61], [7.7, 3.16, 9.69], [7.71, 3.63, 4.35], [9.63, 5.84, 5.81], [6.09, 9.8, 5.93], [1.35, 4.47, 3.72], [8.74, 8.47, 8.39], [4.43, 4.78, 6.08], [2.4, 8.59, 8.85], [6.66, 5.96, 4.82], [0.85, 8.37, 4.69], [5.0, 1.99, 6.55], [4.97, 1.48, 1.64], [4.32, 8.94, 3.69]], "Sn": [[0.37, 4.79, 9.56], [4.69, 1.68, 8.49], [9.1, 2.43, 3.47], [6.63, 0.65, 0.94], [2.55, 6.56, 1.37], [0.02, 8.31, 8.98], [0.83, 6.23, 4.46], [8.79, 4.11, 6.48], [2.9, 5.4, 7.28], [5.83, 8.31, 2.63], [6.84, 1.12, 5.79], [0.59, 1.21, 9.73], [3.82, 4.01, 10.35], [2.4, 9.97, 7.42], [5.87, 6.07, 6.71], [8.41, 7.16, 4.96], [4.27, 8.64, 9.62], [7.69, 8.21, 10.07], [0.67, 2.25, 6.69], [0.6, 9.69, 1.4], [6.3, 4.74, 3.31], [8.2, 1.31, 8.9], [1.22, 3.52, 1.98], [9.43, 5.95, 1.49]]}}, "density": {"method": "The volume that VASP's r²SCAN+rVV10 gave after the learned potential's quench.", "known_error": "It was 4% from the measured density (root mean square) in 45 oxide glasses and dense films.", "g_per_cm3": 5.77}, "thermal_conductivity": {"method": "Calculated by the harmonic theory of Allen and Feldman, in r²SCAN+rVV10 without spin, by our plane-wave PAW DFT code. That relaxed the cell's atoms again at its volume, to 0.003 eV/Å, and found its force constants by perturbation theory, at 500 eV and Γ. They were interpolated to 4×4×4 wavevectors, with the long-ranged forces of the Born charges. A mode's diffusivity sums its couplings to the others by the heat flux, and we gave that sum's delta function a Gaussian's standard deviation of 1.2 meV, which is four spacings of the lower half of the modes. The modes have Bose–Einstein statistics, and the structure is frozen at every temperature. Anharmonicity, the long free paths of sound waves, any electrons' heat and a film's interfaces are left out.", "known_error": "It usually reads low, and it failed its check on films. For about 55 bulk oxide glasses at room temperature, it gave a median 0.8 of the measured value, and 0.65 to 1.1 for eight in ten. About a quarter of those were measured as diffusivities, which we multiplied by our own heat capacities. For 19 oxide and nitride films the median was 0.8 too, but that range was 0.5 to 1.6, and it predicted the changes between one laboratory's films no better than assuming none. In–Zn and In–Ga–Zn oxides read 0.45 to 0.75, and no oxide of Hf or Zr could be checked. Other temperatures are nearly unchecked, and the cold values can be much lower still, as Si₃N₄'s was at 100 K.", "at_300_k_w_per_m_k": 0.839, "along_x_y_and_z_at_300_k_w_per_m_k": [0.841, 0.838, 0.839], "by_temperature_w_per_m_k": {"100 K": 0.409, "150 K": 0.571, "200 K": 0.69, "250 K": 0.777, "300 K": 0.839, "400 K": 0.918, "500 K": 0.963, "600 K": 0.99}}, "dielectric_response": {"method": "Perturbation theory in r²SCAN+rVV10 by our DFT code, on a shifted 2×2×2 mesh, with the ions' part from the harmonic modes at Γ. One soft mode can dominate that part in a cell.", "known_error": "These weren't themselves checked against measurements. In 356 oxide cells both constants were a median 2% above those of a method in VASP, whose static constant erred by about 25% against measured oxides. That one was 1.6 to 1.8 times too high for five of nine films with much La or Zr, and only 0.4 to 0.6 of the four highest measured constants, those of Nb₂O₅, SrTa₂O₆, LaLuO₃ and a bismuth borate.", "electronic_dielectric_constant": 3.91, "static_dielectric_constant": 13.0, "mean_born_charges_e": {"Al": 3.0, "O": -2.02, "Sn": 4.06}}, "run_times": ["r²SCAN+rVV10 relaxation, perturbation theory with a field and Allen–Feldman sums in our DFT code (102 atoms): 512 s on 16 vCPUs (AMD EPYC)."]}